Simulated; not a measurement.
{"material": "amorphous W₅₁Hf₃₉Ni₁₀", "family": "amorphous metals", "design": {"base": "W", "second": "Hf", "second_percent": 39, "third": "Ni", "third_percent": 10, "fourth": null, "fourth_percent": 0}, "nominal_atomic_percent": {"Hf": 39.0, "Ni": 10.0, "W": 51.0}, "method": "One cell of this glass, which learned potentials quenched from the melt and DFT then relaxed. One cell's values scatter about the glass's. So fast a quench leaves more disorder than a real glass has, and the composition may really crystallise or unmix. VASP then calculated the cells in r²SCAN at one k-point, without spin. A cell counts as relaxed if no force is over 0.15 eV/Å. For the moduli, our DFT code relaxed the atoms of this cell further, to a tolerance of 0.01 eV/Å, in r²SCAN at one k-point, at VASP's volume and with spin treated as in VASP. No atom moved by more than 0.05 Å. Our DFT code then relaxed the atoms again under each of six strains, at ±1%. A cell gives no moduli if an atom then moves by over 0.15 Å. One k-point is coarse for a metal, so a finer mesh could move the moduli either way. The moduli are Voigt's averages, an upper bound. Neighbours are counted within the mean of their solid-angle shells, and their means are over the atoms. The mean bond length averages each kind of bond's median. The formation energy is from the elements' crystals and molecules, whose runs had their own cutoff and k-meshes, with no correction.", "check_against_measurements": {"summary": "Against measurements on amorphous metals, this method's mean error, and its root-mean-square error in a change, were: density 3% high and 9% (31 cases); Young's modulus 9% low and 17% (58 cases, and 2 with no value). Over amorphous materials of all sorts, they were 1% high and 2% for 50 bond lengths, and 1% high and 13% for 53 coordination numbers. No formation energy or thermal conductivity was compared. Magnetisations were compared almost only for alloys rich in Fe, Co and Ni. The spins start parallel, so a dilute alloy can keep a moment here and really be no ferromagnet, as Co₄₅Y₅₅ did, with 0.12 T. Moduli for which DFT relaxed the atoms under strain, as here, weren't compared with measurements. In those that were, a learned potential proposed how the atoms shift, which relaxes them less fully, and so gives stiffer values. So this record's method is probably further below measured moduli, on average, than that comparison shows.", "properties": {"density": {"bar": "missed, with an error in a change of 9%, against a bar of 5.5% and 80% for predicting no change", "least_change_taken_as_resolved": "10%"}, "Young's modulus": {"bar": "unchecked", "least_change_taken_as_resolved": "22%"}}}, "atoms_in_the_cell": {"Hf": 39, "Ni": 10, "W": 51}, "density_g_per_cm3": 15.615, "youngs_modulus_gpa": 117.109, "mean_coordination": 12.54, "mean_bond_length_angstrom": 2.956, "formation_energy_ev_per_atom": 0.154, "bulk_modulus_gpa": 176.075, "shear_modulus_gpa": 42.152, "failures": [], "structure_from_the_learned_potential": {"cubic_cell_side_angstrom": 12.152, "positions_angstrom": {"Hf": [[6.882, 9.085, 0.958], [8.138, 2.437, 8.99], [9.41, 2.854, 11.896], [7.071, 4.293, 6.765], [1.598, 9.418, 10.543], [1.736, 4.177, 11.778], [7.149, 2.083, 2.338], [5.12, 10.839, 7.373], [7.685, 5.083, 10.115], [4.13, 0.81, 2.784], [10.328, 0.467, 8.992], [8.673, 11.738, 1.293], [11.841, 3.669, 4.055], [5.018, 6.737, 2.145], [6.447, 2.672, 11.679], [2.542, 11.456, 0.319], [11.316, 11.797, 12.035], [7.999, 8.863, 5.96], [10.48, 3.117, 7.036], [10.164, 8.853, 1.237], [2.887, 8.021, 4.383], [10.043, 10.874, 6.087], [11.224, 11.102, 3.05], [5.878, 9.043, 4.059], [9.54, 5.761, 5.348], [2.894, 6.759, 10.372], [10.547, 1.744, 2.268], [11.189, 4.474, 10.059], [5.612, 11.827, 0.117], [3.593, 1.941, 11.221], [11.976, 9.987, 8.208], [6.501, 11.989, 4.911], [1.463, 2.111, 1.667], [1.895, 5.493, 2.474], [8.231, 7.137, 2.864], [7.252, 7.426, 8.31], [2.374, 4.222, 8.899], [1.149, 0.493, 9.899], [0.197, 6.964, 12.094]], "Ni": [[0.358, 2.633, 8.762], [8.891, 0.317, 3.855], [3.278, 6.093, 0.534], [12.045, 2.201, 11.514], [0.387, 9.745, 0.759], [9.336, 5.277, 7.998], [10.282, 7.681, 7.075], [2.378, 11.418, 7.417], [6.479, 11.34, 2.52], [11.169, 9.098, 10.731]], "W": [[11.119, 6.341, 2.794], [11.936, 5.384, 7.411], [10.189, 7.063, 9.564], [11.597, 4.253, 1.066], [3.319, 1.441, 8.281], [8.474, 1.254, 6.398], [1.316, 2.803, 6.372], [0.76, 10.304, 5.351], [3.685, 11.219, 9.856], [5.939, 1.557, 7.117], [4.488, 8.574, 9.094], [3.955, 3.71, 6.636], [2.823, 3.163, 4.012], [2.456, 8.361, 1.188], [4.432, 3.734, 1.917], [3.661, 0.982, 5.717], [4.32, 5.347, 4.622], [8.073, 0.541, 10.925], [6.886, 4.728, 3.559], [8.814, 2.948, 4.501], [4.761, 8.09, 6.543], [4.338, 9.17, 11.697], [9.321, 4.376, 2.477], [5.569, 2.722, 4.62], [1.369, 0.818, 4.204], [8.375, 7.795, 11.171], [8.94, 10.395, 11.005], [5.322, 3.265, 9.091], [7.794, 11.558, 8.097], [0.421, 0.497, 7.063], [1.871, 10.687, 2.873], [9.695, 5.918, 0.232], [5.731, 0.647, 9.603], [3.493, 10.668, 4.994], [10.469, 8.519, 4.386], [4.997, 5.77, 8.496], [4.311, 9.968, 2.107], [7.141, 5.246, 0.782], [6.464, 6.642, 5.317], [0.489, 8.367, 2.926], [0.326, 7.753, 5.953], [4.656, 4.67, 11.248], [5.828, 7.062, 11.023], [2.428, 9.087, 7.41], [0.564, 7.226, 8.903], [11.036, 1.109, 5.108], [8.525, 9.985, 3.474], [6.519, 9.962, 10.094], [2.76, 6.497, 7.187], [9.203, 9.403, 8.643], [1.467, 5.281, 5.369]]}}, "structure_relaxed_by_dft": {"cubic_cell_side_angstrom": 12.164, "positions_angstrom": {"Hf": [[6.845, 9.088, 0.972], [8.304, 2.454, 9.004], [9.48, 2.999, 11.856], [7.155, 4.359, 6.858], [1.615, 9.397, 10.434], [1.814, 4.074, 11.971], [7.195, 2.133, 2.327], [5.084, 10.871, 7.377], [7.724, 5.075, 10.127], [4.151, 0.842, 2.687], [10.295, 0.199, 9.179], [8.631, 11.69, 1.319], [11.863, 3.68, 4.094], [5.037, 6.751, 2.157], [6.492, 2.679, 11.729], [2.511, 11.5, 0.213], [11.355, 11.813, 12.057], [8.011, 8.849, 5.973], [10.513, 3.204, 6.944], [10.151, 8.83, 1.178], [2.893, 8.033, 4.313], [9.966, 10.928, 6.009], [11.245, 11.127, 2.989], [5.892, 9.009, 4.059], [9.54, 5.817, 5.363], [2.868, 6.634, 10.476], [10.41, 1.776, 2.16], [11.345, 4.688, 10.174], [5.608, 11.789, 0.091], [3.663, 1.884, 11.206], [11.909, 9.871, 8.016], [6.61, 11.94, 4.988], [1.315, 1.933, 1.892], [1.803, 5.504, 2.636], [8.234, 7.147, 2.855], [7.226, 7.407, 8.34], [2.305, 4.045, 8.935], [1.168, 0.586, 9.634], [0.227, 6.998, 12.138]], "Ni": [[12.145, 2.637, 8.826], [8.802, 0.357, 3.804], [3.217, 6.05, 0.7], [0.046, 2.148, 11.542], [0.387, 9.78, 0.662], [9.387, 5.4, 8.054], [10.403, 7.75, 7.106], [2.224, 11.751, 7.122], [6.443, 11.354, 2.572], [11.246, 9.407, 10.597]], "W": [[11.123, 6.388, 2.825], [11.901, 5.44, 7.479], [10.274, 7.234, 9.692], [11.666, 4.239, 1.1], [3.567, 1.402, 8.275], [8.588, 1.262, 6.391], [1.494, 2.43, 6.566], [0.755, 10.255, 5.259], [3.685, 11.223, 9.833], [6.092, 1.602, 7.133], [4.352, 8.517, 9.034], [4.06, 3.682, 6.681], [2.836, 3.11, 4.058], [2.452, 8.401, 1.152], [4.493, 3.773, 2.052], [3.901, 1.021, 5.651], [4.293, 5.353, 4.675], [8.126, 0.544, 10.984], [6.896, 4.804, 3.618], [8.822, 2.986, 4.526], [4.643, 8.148, 6.529], [4.291, 9.155, 11.677], [9.33, 4.425, 2.473], [5.635, 2.784, 4.617], [1.468, 0.684, 4.54], [8.277, 7.753, 11.16], [8.839, 10.352, 11.102], [5.407, 3.279, 9.144], [7.801, 11.58, 8.105], [12.024, 0.487, 7.039], [1.879, 10.77, 2.794], [9.749, 5.96, 0.236], [5.84, 0.629, 9.633], [3.542, 10.721, 4.915], [10.503, 8.571, 4.412], [4.943, 5.757, 8.567], [4.258, 9.987, 2.143], [7.191, 5.211, 0.812], [6.464, 6.653, 5.428], [0.47, 8.452, 2.835], [0.42, 7.546, 5.678], [4.671, 4.62, 11.324], [5.787, 7.043, 11.058], [2.343, 9.278, 7.197], [0.653, 7.277, 8.84], [11.021, 1.146, 4.875], [8.563, 9.973, 3.466], [6.441, 9.904, 10.052], [2.757, 6.515, 7.213], [9.141, 9.428, 8.715], [1.506, 5.103, 5.567]]}}, "run_times": ["tight r²SCAN relaxation in our DFT code, 6 runs (100 atoms): 50 to 152 s each on 16 vCPUs (AMD EPYC, Intel Xeon).", "r²SCAN relaxations in our DFT code at a strain of each sign, 21 runs (100 atoms): 99 to 355 s each on 16 vCPUs (AMD EPYC, Intel Xeon)."]}